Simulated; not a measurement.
{"formula": "NiRh4Ge2", "space_group": "R-3m", "property": "magnetic ground state among collinear orders", "method": {"name": "r²SCAN", "program": "dft", "known_error": "On metals of V to Ni other than oxides and halides in our tests, it told rightly whether a magnet has a net moment or is an antiferromagnet in 82 of 96, made strong magnets' net moments 14% too large on average, and gave moments to 13 of 22 that have no magnetic order. Its competing phases and elements may have used one too. Put on one zero, their energies agreed within 0.13 meV per atom in nine of ten, but about one magnetic run in fifty ended in another state."}, "notes": ["The moments are spins alone, and a site's is that within a sphere whose radius is about 0.4 of its atom's shortest bond.", "A label such as Rh1 counts that element's sites, in the structure's order.", "Moments that are too large can reverse the polarisation's sign, as they do in iron.", "In our tests r²SCAN made most magnetic metals' net moments too large, a few by over half. A weak moment can be several times too large, and even a large one may not be real."], "caution": "Some of these results are doubtful; see the notes after them.", "structure": {"cell": {"a": 4.116, "c": 20.219}, "sites": [["Ni", "3a", 0, 0, 0], ["Rh", "6c", 0, 0, 0.1244], ["Rh", "6c", 0, 0, 0.3735], ["Ge", "6c", 0, 0, 0.2463]], "relaxed_in": "r²SCAN", "starting_structure": "a calculated one from the Alexandria database"}, "values": {"magnetic_order": "ferromagnetic", "kind_of_order_is_decided_in_this_method": true, "net_moment_μB_per_formula_unit": 1.66, "magnetisation_T": 0.2, "site_moments_μB": {"Ni": 0.98, "Rh1": 0.13, "Rh2": 0.29}, "spin_polarisation_at_fermi_level_percent": -11, "list_of_orders": [{"order": "parallel spins", "energy_meV_per_magnetic_atom": 0}, {"order": "spins opposed in none of the Ni–Ni pairs at 4.12 Å, none at 7.13 Å and half at 7.15 Å", "energy_meV_per_magnetic_atom": 10.0}, {"order": "spins opposed in none of the Ni–Ni pairs at 4.12 Å, none at 7.13 Å and all at 7.15 Å", "energy_meV_per_magnetic_atom": 20}, {"order": "spins opposed in 2/3 of the Ni–Ni pairs at 4.12 Å, 1/3 at 7.13 Å and 1/3 at 7.15 Å", "energy_meV_per_magnetic_atom": 36}]}, "ground_state": {"method": "r²SCAN", "program": "dft", "energy_above_hull_meV_per_atom": 5}, "notes_on_the_results": {"notes": ["By their coarse meshes of k-points, the list's energies can be several meV off.", "The polarisation is averaged over about 0.1 eV, and is negative since it favours the minority spin.", "This is the lowest state found from eight collinear starts. The list's distances and energies, per Ni, are from rougher runs with fewer k-points, on the structure relaxed from parallel spins. With the two compared states relaxed and with the full k-points, the best other state of short period (spins opposed in none of the pairs at 4.12 Å, none at 7.13 Å and all at 7.15 Å) lies 16.6 meV per Ni higher. An order that turns over less often, as with two layers up and two down, or unevenly, as with one spin in four, lies closer to parallel spins, at +7.7 meV per Ni with the full k-points, but isn't counted as the best other state. The list leaves out further states, from +43 up."]}}